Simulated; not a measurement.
{"formula": "V8Cr2Mn", "space_group": "C2/m", "property": "electric field gradients and quadrupole couplings", "method": {"name": "r²SCAN", "program": "dft", "known_error": "In our tests on 74 crystals, none a known magnet or with a U, 83 quadrupole couplings lay typically 10% from the measured ones, but small ones can be far off, and in four salts with nearly degenerate d orbitals Fe's Mössbauer splittings were mostly 1.6 to 3 times too large."}, "notes": ["The gradients are for atoms at rest. Vzz is the tensor's principal value of largest size. A coupling is the size of eQVzz/h, for the isotope's tabulated quadrupole moment Q (Stone, IAEA, INDC(NDS)-0833, 2021). A site's number counts its element's sites in the structure's order.", "The gradients are those of the magnetic state, whose order, uneven filling of the orbitals or slight distortion can give a site a gradient or an asymmetry that the structure's symmetry forbids. Where it makes a site's atoms differ, the largest is given. An NQR line leaves out the hyperfine field of that order, which would split it.", "The remaining notes are on the crystal's structure and ground state.", "r²SCAN puts the magnetic metals Cr, Fe and Co too low in energy beside many of their compounds, so one that has been made can seem unstable, most of all where that element is among its competing phases.", "r²SCAN can give a metal moments that are too large, or that the real one lacks, and can choose the wrong order."], "caution": "Some of these results are doubtful; see the notes after them.", "structure": {"cell": {"a": 13.691, "b": 4.17, "c": 4.865, "beta": 90.36}, "sites": [["V", "4i", 0.0894, 0, 0.4429], ["V", "4i", 0.1801, 0, 0.9119], ["V", "4i", 0.3626, 0, 0.8091], ["V", "4i", 0.4544, 0, 0.2637], ["Cr", "4i", 0.273, 0, 0.3681], ["Mn", "2a", 0, 0, 0]], "relaxed_in": "r²SCAN", "starting_structure": "a calculated one from the Alexandria database"}, "values": {"sites": {"V1": {"Vzz_1e21_V_per_m2": -0.4, "asymmetry": 0.64, "Vzz_axis": "at 50° to its shortest bond (to Mn)", "isotope": "51V", "quadrupole_coupling_size_MHz": 0.499, "highest_NQR_line_MHz": 0.102}, "V2": {"Vzz_1e21_V_per_m2": -0.57, "asymmetry": 0.33, "Vzz_axis": "at 35° to its shortest bond (to Mn)", "isotope": "51V", "quadrupole_coupling_size_MHz": 0.711, "highest_NQR_line_MHz": 0.151}, "V3": {"Vzz_1e21_V_per_m2": 0.37, "asymmetry": 1.0, "isotope": "51V", "quadrupole_coupling_size_MHz": 0.471, "highest_NQR_line_MHz": 0.09}, "V4": {"Vzz_1e21_V_per_m2": 0.65, "asymmetry": 0.28, "Vzz_axis": "at 46° to its shortest bond (to V)", "isotope": "51V", "quadrupole_coupling_size_MHz": 0.818, "highest_NQR_line_MHz": 0.174}, "Cr": {"Vzz_1e21_V_per_m2": 0.36, "asymmetry": 0.14, "isotope": "53Cr", "quadrupole_coupling_size_MHz": 1.3, "highest_NQR_line_MHz": 0.652}, "Mn": {"Vzz_1e21_V_per_m2": -0.51, "asymmetry": 0.51, "isotope": "55Mn", "quadrupole_coupling_size_MHz": 4.1, "highest_NQR_line_MHz": 1.18}}}, "ground_state": {"method": "r²SCAN", "program": "dft", "energy_above_hull_meV_per_atom": 35, "magnetic_order": "antiferromagnetic"}, "notes_on_the_results": {"notes": ["By Löwdin's projections, V1's d orbitals hold 4.03 electrons, and dxy + dx²−y² − (dxz + dyz)/2 − dz² is 0.00, with z along the axis of Vzz; V2's d orbitals hold 3.99 electrons, and dxy + dx²−y² − (dxz + dyz)/2 − dz² is −0.01, with z along the axis of Vzz; V4's d orbitals hold 4.00 electrons, and dxy + dx²−y² − (dxz + dyz)/2 − dz² is −0.05, with z along the axis of Vzz. These counts move charge from anions to cations, so they compare only between sites with like neighbours, and to about 0.03 electron. A positive imbalance makes Vzz more positive, but uneven p orbitals, which aren't counted, often outweigh it.", "At Cr and Mn, a coarser mesh of k-points may change the gradient by up to a quarter, or by 0.04 × 10²¹ V/m² where it is small.", "Where the asymmetry is near 1, Vzz's sign and axis say little.", "The remaining notes are on the crystal's structure and ground state.", "Another structure of this formula, one from Alexandria in space group C2/m too but with its atoms arranged differently, lies 19 meV per atom below the crystal."]}, "run_times": {"this_property": ["r²SCAN single point with electric field gradients, 2 runs (22 atoms, spin-polarised): 4.5 min (375 k-points) and 5.7 min (756 k-points) on 16 vCPUs (Intel Xeon).", "r²SCAN single point (22 atoms, 375 k-points, spin-polarised): 4.1 min on 16 vCPUs (Intel Xeon).", "Together these used 3.8 vCPU-hours."]}}